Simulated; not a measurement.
{"formula": "SrAg3Ge2", "space_group": "C2/m", "property": "electric field gradients and quadrupole couplings", "method": {"name": "r²SCAN", "program": "dft", "known_error": "In our tests on 74 crystals, 83 quadrupole couplings of various elements lay typically 10% from the measured ones, and within 25% four times in five, though small ones can be far off."}, "notes": ["The gradients are for atoms at rest. Vzz is the tensor's principal value of largest size. A coupling is the size of eQVzz/h, for the isotope's tabulated quadrupole moment Q (Stone, IAEA, INDC(NDS)-0833, 2021). A site's number counts its element's sites in the structure's order."], "caution": "Some of these results are doubtful; see the notes after them.", "structure": {"cell": {"a": 16.424, "b": 4.33, "c": 7.894, "beta": 114.94}, "sites": [["Sr", "4i", 0.1507, 0, 0.0687], ["Ag", "4i", 0.0427, 0, 0.3736], ["Ag", "4i", 0.3158, 0, 0.5559], ["Ag", "4i", 0.404, 0, 0.3153], ["Ge", "4i", 0.1928, 0, 0.692], ["Ge", "4i", 0.4816, 0, 0.835]], "relaxed_in": "r²SCAN", "starting_structure": "a calculated one from the Alexandria database"}, "values": {"sites": {"Sr": {"Vzz_1e21_V_per_m2": 0.38, "asymmetry": 0.45, "isotope": "87Sr", "quadrupole_coupling_size_MHz": 2.79, "highest_NQR_line_MHz": 0.457}, "Ag1": {"Vzz_1e21_V_per_m2": 4.22, "asymmetry": 0.49}, "Ag2": {"Vzz_1e21_V_per_m2": -2.5, "asymmetry": 0.11}, "Ag3": {"Vzz_1e21_V_per_m2": 7.65, "asymmetry": 0.48}, "Ge1": {"Vzz_1e21_V_per_m2": -3.9, "asymmetry": 0.56, "Vzz_axis": "towards a neighbouring Ag", "isotope": "73Ge", "quadrupole_coupling_size_MHz": 18.5, "highest_NQR_line_MHz": 3.01}, "Ge2": {"Vzz_1e21_V_per_m2": 3.29, "asymmetry": 0.6, "Vzz_axis": "at 24° to its shortest bond (to Ge)", "isotope": "73Ge", "quadrupole_coupling_size_MHz": 15.6, "highest_NQR_line_MHz": 2.52}}}, "ground_state": {"method": "r²SCAN", "program": "dft", "energy_above_hull_meV_per_atom": 76, "magnetic_order": "none"}, "notes_on_the_results": {"notes": ["At Ge2, a coarser mesh of k-points changes the gradient by 5%.", "By Löwdin's projections, Ge1's p orbital along the axis of Vzz holds 1.15 electrons, and the two across it 1.08 each on average; Ge2's p orbital along the axis of Vzz holds 0.97 electrons, and the two across it 1.11 each on average. These counts move charge from anions to cations, so they compare only between sites with like neighbours, and to about 0.03 electron. In our tests an imbalance of under 0.2 electron followed the gradient poorly.", "At Sr, Ag1, Ag2 and Ag3, a coarser mesh of k-points may change the gradient by up to a quarter, or by 0.04 × 10²¹ V/m² where it is small."]}, "run_times": {"this_property": ["r²SCAN single point with electric field gradients, 2 runs (12 atoms): 14 s (384 k-points) and 27 s (864 k-points) on 16 vCPUs (AMD EPYC).", "r²SCAN single point (12 atoms, 384 k-points): 27 s on 16 vCPUs (AMD EPYC).", "Together these used 18 vCPU-minutes."]}}